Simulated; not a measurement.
{"formula": "CaVO3", "space_group": "P-1", "property": "electric field gradients and quadrupole couplings", "method": {"name": "r²SCAN+U (U = 1 eV on V)", "program": "dft", "known_error": "In our tests on 74 crystals, none a known magnet or with a U, 83 quadrupole couplings lay typically 10% from the measured ones, but small ones can be far off, and in four salts with nearly degenerate d orbitals Fe's Mössbauer splittings were mostly 1.6 to 3 times too large."}, "notes": ["The gradients are for atoms at rest. Vzz is the tensor's principal value of largest size. A coupling is the size of eQVzz/h, for the isotope's tabulated quadrupole moment Q (Stone, IAEA, INDC(NDS)-0833, 2021). A site's number counts its element's sites in the structure's order.", "The gradients are those of the magnetic state, whose order, uneven filling of the orbitals or slight distortion can give a site a gradient or an asymmetry that the structure's symmetry forbids. Where it makes a site's atoms differ, the largest is given. An NQR line leaves out the hyperfine field of that order, which would split it.", "The remaining notes are on the crystal's structure and ground state.", "r²SCAN+U can choose the wrong magnetic order, or give one to a crystal that really has none.", "A U can give moments to a compound with one d electron that really has none, as it does the metal SrVO₃, and VO₂, whose ions really pair."], "caution": "Some of these results are doubtful; see the notes after them.", "structure": {"cell": {"a": 5.181, "b": 5.254, "c": 5.745, "alpha": 62.97, "beta": 65.97, "gamma": 61.8}, "sites": [["Ca", "2i", 0.1436, 0.1322, 0.0939], ["V", "2i", 0.3544, 0.3322, 0.4599], ["O", "2i", 0.0826, 0.4678, 0.2763], ["O", "2i", 0.3088, 0.9367, 0.7155], ["O", "2i", 0.4925, 0.6859, 0.274]], "relaxed_in": "r²SCAN+U (U = 1 eV on V)", "starting_structure": "a calculated one from the Alexandria database"}, "values": {"sites": {"Ca": {"Vzz_1e21_V_per_m2": 1.43, "asymmetry": 0.99, "isotope": "43Ca", "quadrupole_coupling_size_MHz": 1.41, "highest_NQR_line_MHz": 0.271}, "V": {"Vzz_1e21_V_per_m2": 3.43, "asymmetry": 0.94, "Vzz_axis": "at 21° to its shortest bond (to O)", "isotope": "51V", "quadrupole_coupling_size_MHz": 4.31, "highest_NQR_line_MHz": 0.837}, "O1": {"Vzz_1e21_V_per_m2": -0.84, "asymmetry": 0.15, "isotope": "17O", "quadrupole_coupling_size_MHz": 0.517, "highest_NQR_line_MHz": 0.155}, "O2": {"Vzz_1e21_V_per_m2": 2.01, "asymmetry": 0.41, "isotope": "17O", "quadrupole_coupling_size_MHz": 1.24, "highest_NQR_line_MHz": 0.362}, "O3": {"Vzz_1e21_V_per_m2": -2.61, "asymmetry": 0.75, "isotope": "17O", "quadrupole_coupling_size_MHz": 1.61, "highest_NQR_line_MHz": 0.445}}}, "ground_state": {"method": "r²SCAN+U", "program": "dft", "energy_above_hull_meV_per_atom": 65, "magnetic_order": "ferromagnetic", "kind_of_order_is_decided_in_this_method": false}, "notes_on_the_results": {"notes": ["By Löwdin's projections, V's d orbitals hold 3.17 electrons, and dxy + dx²−y² − (dxz + dyz)/2 − dz² is +0.41, with z along the axis of Vzz. These counts move charge from anions to cations, so they compare only between sites with like neighbours, and to about 0.03 electron. A positive imbalance makes Vzz more positive, but uneven p orbitals, which aren't counted, often outweigh it.", "Where the asymmetry is near 1, Vzz's sign and axis say little.", "The remaining notes are on the crystal's structure and ground state.", "The crystal lies 65 meV per atom above another structure of this formula, one from the Materials Project in space group P2_1/c.", "The magnetic order is undecided, since the lowest states are too close to rank with confidence.", "The gap depends on the order: in r²SCAN+U and on the same k-points, another state, with opposed spins and no net moment, has a gap that is 0.12 eV wider.", "The electrons with a U may settle in several states, and this is the lowest that a search found in this cell."]}, "run_times": {"this_property": ["r²SCAN+U single point with electric field gradients (10 atoms, 392 k-points, spin-polarised): 24 s on 16 vCPUs (AMD EPYC).", "r²SCAN+U single point (10 atoms, 392 k-points, spin-polarised): 30 s on 16 vCPUs (AMD EPYC).", "Together these used 14 vCPU-minutes."]}}